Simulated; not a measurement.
{"formula": "Li2TiV2O6", "space_group": "P-1", "property": "magnetocrystalline anisotropy and orbital moments", "method": {"name": "r²SCAN with spin–orbit coupling, in the projected form, by second variation", "program": "dft", "known_error": "Our tests hardly cover such a crystal, and so don't give its error. r²SCAN has no unique form for spins that can tilt. On 60 random magnets with small cells, in the DFT code but with older PAW data and coarser k-meshes, the spin–orbit part in its multicollinear form, which we trust less, differed from the projected form's by a median of 21%, and had the other sign for 6. In the projected form, second variation came within 10% of self-consistent runs for 56 of the 58 of those that had both."}, "notes": ["Spin–orbit coupling is added to the collinear state by second variation. In r²SCAN the spin moments within atomic spheres are V ±1.42 μB. This calculation leaves out the U, so its moments and gap differ from the ground state's. Without spin–orbit coupling, and on a rough k-mesh, the gap is about 0.8 eV.", "An element's sites are numbered as they come in the structure.", "The remaining notes are on the crystal's structure and ground state.", "The crystal's structure is within 0.1 Å of space group C2/m.", "In our tests on oxides, the gap in r²SCAN with a U missed measured ones by 0.5 eV on average, and was about as often too wide as too narrow.", "r²SCAN+U can choose the wrong magnetic order, or give one to a crystal that really has none.", "With a U, an order of the d orbitals can distort a crystal far more than it really does."], "caution": "Some of these results are doubtful; see the notes after them.", "structure": {"cell": {"a": 2.955, "b": 5.967, "c": 6.512, "alpha": 102.8, "beta": 103.03, "gamma": 90.49}, "sites": [["Li", "2i", 0.3358, 0.1748, 0.6664], ["Ti", "1a", 0, 0, 0], ["V", "2i", 0.3315, 0.6494, 0.6762], ["O", "2i", 0.1642, 0.1024, 0.3161], ["O", "2i", 0.1766, 0.5852, 0.3566], ["O", "2i", 0.4976, 0.7833, 0.999]], "relaxed_in": "r²SCAN+U (U = 1.4 eV on Ti and 1 eV on V)", "starting_structure": "a calculated one from the Materials Project"}, "values": {"anisotropy_constant_MJ_per_m3": 0.11, "anisotropy_energy_meV_per_magnetic_atom": 0.038, "easy_axis": "[1 0.43 0.62]", "hard_axis": "[−0.89 1 −0.25]", "direction_is_clear_of_the_known_error": false, "orbital_moments_μB": {"spins along [1 0.43 0.62]": {"V": -0.035}, "spins along [1 0.04 −0.35]": {"V": -0.03}}}, "ground_state": {"method": "r²SCAN+U", "program": "dft", "energy_above_hull_meV_per_atom": 43, "magnetic_order": "antiferromagnetic"}, "notes_on_the_results": {"notes": ["In the calculated order, spins are parallel out to 2.90 Å, and opposed in all of the V–V pairs at 2.95 Å. The real crystal's pattern can be another.", "These values may be far off, even in sign, since it is an insulator whose V has 2 of one spin's d orbitals, and none of the other's, over 80% full.", "The easiest direction comes out as [1 0.43 0.62]. Spins along [1 0.04 −0.35] cost 0.0376 meV per magnetic atom more, and along [−0.89 1 −0.25], the hardest, 0.1050. The barrier between the first two is K = 0.111 MJ/m³. K is less than semilocal functionals usually miss by in an insulator, so which direction is easier isn't settled.", "In meV per magnetic atom, the energy along [1 0.04 −0.35] less that along [1 0.43 0.62] is made of +0.0185 from spin–orbit coupling in second variation and +0.0191 from the dipolar fields between the atoms (without a sample's shape). Half the change in each element's spin–orbit energy is Li +0.0000, Ti −0.0009, V +0.0183, O +0.0010. That splits what two elements cause together equally between them, and would add up to the first part if second order were exact.", "Orbital moments are means over a site's atoms, projected on orthogonalised (Löwdin) atomic orbitals, in second variation, and positive where parallel to the atom's spin.", "The dipolar part is summed over the spin density of the run without spin–orbit coupling. It leaves out each atom's field on itself, taking an atom to be all the points that lie nearest to it. With touching spheres as the atoms, it would be +0.0178 meV per magnetic atom, in place of +0.0191.", "In its projected form, r²SCAN sees the spin density only along the direction that is being tested, so a tilt of the spins away from that direction has no exchange field.", "The finest k-mesh has 640 points, with a smearing of 0.05 eV. The directions are compared by their free energies at that smearing. The PAW data and the cutoff, of 594 eV, are the defaults of the DFT code.", "The anisotropy is for 0 K, and includes the dipolar energy. We haven't tested the orbital moments against measurements. The anisotropy belongs to the distorted crystal, and can be quite different in space group C2/m, with which the relaxation began.", "The remaining notes are on the crystal's structure and ground state.", "The crystal's relaxation began in space group C2/m with 11 atoms in the primitive cell, and didn't keep that symmetry.", "Learned potentials relaxed some other structures of this formula and put them higher, and DFT didn't calculate them, so one may still be lower."]}, "run_times": {"this_property": ["r²SCAN single point, 2 runs (22 atoms, spin-polarised): 53 s (48 k-points) and 68 s (80 k-points) on 4 vCPUs (Intel Xeon).", "NumPy and SciPy, dipolar sum over the spin density: 22 s on 4 vCPUs (Intel Xeon).", "r²SCAN single point with force-theorem magnetic anisotropy, continued from the converged state (22 atoms, 80 k-points, 640-point k-mesh for the non-self-consistent bands, spin-polarised): 13 min on 4 vCPUs (Intel Xeon).", "Together these used 62 vCPU-minutes."]}}